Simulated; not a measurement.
{"formula": "TaVSn", "space_group": "I4mm", "property": "optical response and colour of a metal", "method": {"name": "r²SCAN", "program": "dft", "known_error": "In our tests on 21 metals, its reflectance near 633 nm missed the measured one by 4 percentage points in the median, but by 19 to 28 in copper, TiN and AuAl₂, and in an earlier test by 38 in VN."}, "notes": ["The spectrum is that of independent particles, without local fields or spin–orbit coupling. The free electrons' damping isn't calculated, but taken as 0.1 eV. The transitions between bands are smeared by 0.1 eV, and their lifetimes, which would smooth peaks and dips, are left out.", "A reflectance is a flat surface's at normal incidence, and the colour is that of its mirror reflection in daylight. They and ε are means over polarisations. The film is free-standing and has that mean ε, and the sunlight is AM1.5G. The sphere is far smaller than the wavelength, and a value for a range is a mean over photon energy.", "These are the figures of the magnetic order that is given, and can change much with that order. The plasma energy and colour can be far off if the moments are false.", "The lowest plasmon is taken as the first energy at which ε₁ rises through zero with an ε₂ under 2, or under 5 if that zero is sharp. The strongest peak of energy loss can lie far higher. Over 8 eV ε₁ often grazes zero, so the plasmon can be many eV wide, and another zero could have counted. Its energy hasn't been tested against measurement.", "The remaining notes are on the crystal's structure and ground state.", "r²SCAN puts grey tin, the reference for Sn, about 0.1 eV per atom too far below white tin, the metal (against the real difference in Mehl et al., arXiv:2010.07168). So a metal's formation energy can be about 0.1 eV too high for each Sn atom, as our fit to measured intermetallics also finds, with a wide scatter. That changes its energy above the hull only where elemental Sn is a competing phase."], "caution": "The crystal's structure or ground state is in some doubt; see the notes after the results.", "values": {"unscreened_plasma_energy_of_free_electrons_eV": 3.65, "least_unscreened_plasma_energy_over_polarisations_eV": 3.54, "polarisation_of_plasmon_and_onset": "none, as they are those of the mean ε", "lowest_plasmon_eV": 18.38, "interband_onset_eV": null, "reflectance_percent": {"450 nm": 51, "550 nm": 53, "633 nm": 54, "650 nm": 55}, "permittivity_at_633_nm": {"ε1": 5.6, "ε2": 25}, "interband_ε2": {"0.5 eV": 27, "0.75 eV": 31, "1 eV": 32, "1.25 eV": 29, "1.5 eV": 29, "2 eV": 24, "3 eV": 19, "5 eV": 10}, "colour_CIELAB": {"L*": 78, "a*": -1, "b*": 2, "C*": 2}, "sunlight_absorbed_by_an_opaque_piece_percent": 45, "daylight_through_a_10_nm_film_percent": 18, "width_of_hyperbolic_range_eV": 0.0, "absorption_of_a_small_sphere_in_water_um2_per_um3": {"400 to 700 nm": 11, "700 to 1350 nm": 3.9}, "mean_interband_ε2_from_800_to_2500_nm": 30}, "structure": {"cell": {"a": 3.408, "c": 8.987}, "sites": [["Ta", "2a", 0, 0, 0], ["V", "2a", 0, 0, 0.3566], ["Sn", "2a", 0, 0, 0.6831]], "relaxed_in": "r²SCAN", "starting_structure": "a calculated one from the Alexandria database"}, "ground_state": {"method": "r²SCAN", "program": "dft", "energy_above_hull_meV_per_atom": 94, "magnetic_order": "antiferromagnetic", "kind_of_order_is_decided_in_this_method": false}, "notes_on_the_results": {"notes": ["The free electrons' plasma energy is 3.65 eV (3.5 across c and 3.9 along c). The mean ε₁ first rises through zero at 0.55 eV, but with an ε₂ of 37 that is too damped to count as a plasmon. The lowest zero that is sharp, or has little loss, is the plasmon at 18.38 eV.", "Up to 8 eV, the mean ε₂ of the transitions between bands has local peaks of 32 at 0.9 eV and 13 at 5.4 eV. It is already over 1 at 0.3 eV, the lowest energy that is looked at, so no onset is given. A clear window, in which it stays under 1 just above the plasmon, is looked for only where the plasmon lies under 5 eV.", "At 633 nm, depending on the polarisation, it reflects 55% across c and 53% along c, a contrast of 2 points.", "The absorption of a small sphere of it in water has no strong, clear peak between 0.5 and 5 eV, but rises to 48 μm² per μm³ by 5 eV. The sphere's plasmon needs ε₁ near −3.5 and a small ε₂.", "From 3.21 eV to 3.86 eV, ε₁ is negative for one polarisation and positive for another, and that is the widest of several such stretches. But to count as hyperbolic it has to be larger in size than ε₂ in both, and no such range is 0.05 eV wide. Within that stretch it comes nearest at 3.47 eV, where ε is −2.7 + 17i across c and 3.3 + 20i along c.", "The remaining notes are on the crystal's structure and ground state.", "The magnetic order is undecided, since the lowest states are too close to rank with confidence. DFT often gives a metal weak moments that the real one lacks, so this one's may not be real."]}, "run_times": {"this_property": ["r²SCAN single point with independent-particle optics (6 atoms, 2,000 k-points, 94 bands, k·p interpolation between the k-points, spin-polarised): 78 s on 16 vCPUs (AMD EPYC)."]}}